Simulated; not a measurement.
{"material": "amorphous Si₇₇Y₂₃ oxynitride with 17% N", "nominal_atomic_percent": {"N": 10.79, "O": 52.68, "Si": 28.13, "Y": 8.4}, "how_its_cells_were_made": "The learned potential PET-MAD-S 1.6 cooled 6 melts of about 99 atoms (starting temperature 3900 to 4400 K) at 85 to 96 K/ps, with its pressure corrected to DFT's, to 45% of their starting temperature, and then to 300 K in a few ps. VASP, in r²SCAN+rVV10 without spin, then relaxed each glass's atoms and volume at 0 K. Springs kept the hot anions from pairing. So fast a quench leaves more disorder than a real glass has, and the composition may really crystallise or unmix.", "cell": "Number 3 of 6. One cell's values scatter about the glass's.", "atoms_in_the_cell": {"N": 11, "O": 53, "Si": 28, "Y": 9}, "structure": {"method": "A learned potential's quench, last relaxed in r²SCAN+rVV10 by our DFT code.", "cubic_cell_side_angstrom": 10.875, "positions_angstrom": {"N": [[2.56, 7.74, 6.13], [10.68, 4.17, 10.07], [10.12, 6.04, 8.57], [7.74, 7.26, 8.05], [0.66, 9.39, 10.56], [7.52, 3.27, 1.27], [0.59, 2.85, 1.76], [1.77, 9.03, 2.71], [9.15, 1.71, 2.89], [6.65, 6.23, 5.57], [3.97, 6.87, 1.0]], "O": [[1.95, 10.25, 5.6], [9.34, 1.57, 6.98], [9.53, 1.77, 0.29], [1.3, 5.74, 4.91], [7.67, 1.16, 9.18], [10.4, 3.94, 7.09], [6.15, 4.9, 7.88], [5.56, 2.75, 9.86], [3.95, 1.78, 6.01], [10.71, 7.18, 3.24], [10.18, 4.51, 3.49], [5.47, 0.32, 10.54], [10.35, 8.54, 7.99], [1.11, 1.91, 7.15], [7.4, 6.7, 10.73], [3.01, 4.05, 0.91], [6.2, 0.36, 5.51], [5.13, 2.36, 2.19], [2.94, 5.19, 7.0], [10.86, 2.51, 4.86], [8.73, 10.67, 4.81], [9.03, 8.57, 10.19], [10.49, 6.62, 0.54], [7.93, 10.31, 7.25], [4.21, 5.18, 9.68], [3.05, 2.36, 9.04], [4.3, 9.34, 1.86], [8.17, 7.06, 3.5], [3.12, 8.71, 9.84], [0.23, 0.18, 3.86], [1.46, 5.45, 2.32], [0.79, 1.78, 9.97], [4.26, 10.02, 6.85], [9.32, 7.24, 5.94], [2.89, 0.54, 2.85], [5.46, 1.21, 7.89], [2.62, 0.14, 0.25], [8.38, 3.73, 8.8], [5.48, 4.71, 1.01], [7.54, 0.31, 1.07], [4.02, 5.73, 4.71], [9.89, 10.83, 8.97], [2.0, 10.81, 8.57], [6.72, 9.26, 9.8], [2.44, 3.3, 3.55], [7.17, 8.74, 5.3], [4.01, 9.41, 4.38], [6.51, 8.76, 1.34], [1.66, 6.27, 9.97], [5.54, 7.13, 3.16], [6.09, 4.52, 3.51], [9.56, 9.82, 2.36], [5.13, 7.32, 7.69]], "Si": [[10.58, 2.48, 6.5], [5.58, 5.89, 4.23], [3.24, 9.26, 5.83], [6.1, 1.33, 9.35], [9.41, 7.24, 7.6], [3.24, 9.81, 2.99], [7.6, 7.88, 9.64], [2.75, 6.11, 5.66], [10.35, 2.9, 3.25], [9.79, 4.36, 8.56], [0.41, 5.74, 3.57], [8.28, 1.8, 1.35], [8.71, 0.57, 8.09], [0.11, 5.87, 10.07], [1.73, 1.53, 8.66], [10.81, 2.75, 0.08], [6.1, 3.63, 2.13], [6.36, 6.41, 7.28], [5.07, 7.89, 1.81], [1.96, 3.89, 2.17], [4.92, 0.59, 6.5], [2.18, 9.97, 9.96], [4.09, 5.31, 0.41], [10.28, 9.33, 9.45], [6.56, 10.09, 0.34], [7.46, 10.24, 5.71], [7.88, 7.29, 5.03], [9.52, 0.14, 3.47]], "Y": [[4.32, 3.66, 7.86], [8.92, 7.71, 1.67], [3.94, 1.85, 0.54], [0.84, 10.82, 1.62], [6.93, 4.58, 10.1], [2.2, 1.47, 4.73], [3.23, 7.0, 8.52], [1.76, 7.54, 0.98], [0.59, 8.81, 4.6]]}}, "density": {"method": "The volume that VASP's r²SCAN+rVV10 gave after the learned potential's quench.", "known_error": "It was 4% from the measured density (root mean square) in 45 oxide glasses and dense films.", "g_per_cm3": 3.34}, "thermal_conductivity": {"method": "Calculated by the harmonic theory of Allen and Feldman, in r²SCAN+rVV10 without spin, by our plane-wave PAW DFT code. That relaxed the cell's atoms again at its volume, to 0.003 eV/Å, and found its force constants by perturbation theory, at 500 eV and Γ. They were interpolated to 4×4×4 wavevectors, with the long-ranged forces of the Born charges. A mode's diffusivity sums its couplings to the others by the heat flux, and we gave that sum's delta function a Gaussian's standard deviation of 1.4 meV, which is four spacings of the lower half of the modes. The modes have Bose–Einstein statistics, and the structure is frozen at every temperature. Anharmonicity, the long free paths of sound waves, any electrons' heat and a film's interfaces are left out.", "known_error": "It usually reads low, and it failed its check on films. For about 55 bulk oxide glasses at room temperature, it gave a median 0.8 of the measured value, and 0.65 to 1.1 for eight in ten. About a quarter of those were measured as diffusivities, which we multiplied by our own heat capacities. For 19 oxide and nitride films the median was 0.8 too, but that range was 0.5 to 1.6, and it predicted the changes between one laboratory's films no better than assuming none. In–Zn and In–Ga–Zn oxides read 0.45 to 0.75, and no oxide of Hf or Zr could be checked. Other temperatures are nearly unchecked, and the cold values can be much lower still, as Si₃N₄'s was at 100 K.", "at_300_k_w_per_m_k": 0.824, "along_x_y_and_z_at_300_k_w_per_m_k": [0.796, 0.86, 0.815], "by_temperature_w_per_m_k": {"100 K": 0.392, "150 K": 0.554, "200 K": 0.672, "250 K": 0.758, "300 K": 0.824, "400 K": 0.913, "500 K": 0.969, "600 K": 1.0}}, "dielectric_response": {"method": "Perturbation theory in r²SCAN+rVV10 by our DFT code, on a shifted 2×2×2 mesh, with the ions' part from the harmonic modes at Γ. One soft mode can dominate that part in a cell.", "known_error": "These weren't themselves checked against measurements. In 356 oxide cells both constants were a median 2% above those of a method in VASP, whose static constant erred by about 25% against measured oxides. That one was 1.6 to 1.8 times too high for five of nine films with much La or Zr, and only 0.4 to 0.6 of the four highest measured constants, those of Nb₂O₅, SrTa₂O₆, LaLuO₃ and a bismuth borate.", "electronic_dielectric_constant": 3.0, "static_dielectric_constant": 9.37, "mean_born_charges_e": {"N": -2.22, "O": -1.88, "Si": 3.27, "Y": 3.62}}, "run_times": ["r²SCAN+rVV10 relaxation, perturbation theory with a field and Allen–Feldman sums in our DFT code (101 atoms): 455 s on 16 vCPUs (AMD EPYC)."]}